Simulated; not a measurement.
{"formula": "Au4In3Sn3", "space_group": "P3m1", "property": "Bader charges", "method": {"name": "r²SCAN, with Bader's analysis of the density", "program": "our DFT code", "known_error": "In our tests on over 100 crystals, our DFT code's and VASP's mean charges of an element differed by 0.01 e in the median, and by about 0.3 e at most, in perchlorates, where our DFT code's match a calculation with all the electrons."}, "notes": ["Sites are numbered by element in the order of the structure's list, and are given only where an element's atoms differ by 0.05 e or more.", "A Bader charge is not an oxidation state: in a salt it's usually smaller, and in an alloy it also counts how the atoms share the space.", "Our own script averages the atoms' charges, and gives any maximum of the density on a bond between two like atoms of a non-metal or metalloid to those atoms.", "Electrons between the atoms, as in an electride, count as an atom's unless the density has a maximum there.", "The values leave out spin–orbit coupling."], "structure": {"cell": {"a": 4.526, "c": 13.309}, "sites": [["Au", "1a", 0, 0, 0], ["Au", "1a", 0, 0, 0.2146], ["Au", "1b", "1/3", "2/3", 0.5003], ["Au", "1b", "1/3", "2/3", 0.7129], ["In", "1a", 0, 0, 0.43], ["In", "1a", 0, 0, 0.7864], ["In", "1b", "1/3", "2/3", 0.9256], ["Sn", "1b", "1/3", "2/3", 0.2875], ["Sn", "1c", "2/3", "1/3", 0.0989], ["Sn", "1c", "2/3", "1/3", 0.6087]], "relaxed_in": "r²SCAN", "starting_structure": "a calculated one from the Alexandria database"}, "values": {"mean_charges_e": {"Au": -0.9, "In": 0.63, "Sn": 0.57}, "charges_of_unlike_sites_e": {"Au1": -0.94, "Au2": -0.86, "Au3": -0.9, "Au4": -0.92}, "mean_basin_volumes_Å3": {"Au": 25.2, "In": 21.6, "Sn": 23.5}}, "ground_state": {"method": "r²SCAN", "program": "our DFT code", "energy_above_hull_meV_per_atom": 10, "magnetic_order": "none"}, "run_times": {"this_property": ["Our DFT code, r²SCAN single point with Bader charges (10 atoms, 484 k-points): 53 s on 4 vCPUs (AMD EPYC)."]}}